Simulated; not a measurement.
{"formula": "CaAgCuF6", "space_group": "P-1", "property": "electric field gradients and quadrupole couplings", "method": {"name": "r²SCAN+U (U = 3 eV on Cu)", "program": "dft", "known_error": "In our tests on 74 crystals, none a known magnet or with a U, 83 quadrupole couplings lay typically 10% from the measured ones, but small ones can be far off, and in four salts with nearly degenerate d orbitals Fe's Mössbauer splittings were mostly 1.6 to 3 times too large."}, "notes": ["The gradients are for atoms at rest. Vzz is the tensor's principal value of largest size. A coupling is the size of eQVzz/h, for the isotope's tabulated quadrupole moment Q (Stone, IAEA, INDC(NDS)-0833, 2021). A site's number counts its element's sites in the structure's order.", "The gradients are those of the magnetic state, whose order, uneven filling of the orbitals or slight distortion can give a site a gradient or an asymmetry that the structure's symmetry forbids. Where it makes a site's atoms differ, the largest is given. An NQR line leaves out the hyperfine field of that order, which would split it.", "The remaining notes are on the crystal's structure and ground state.", "r²SCAN+U can choose the wrong magnetic order, or give one to a crystal that really has none.", "Where Cu is beyond divalent, the gap and the moments can be false: r²SCAN with a U gave both to LaCuO₃, whose films are paramagnetic metals (Wang et al., arXiv:2504.07369, 2025).", "With a U, an order of the d orbitals can distort a crystal far more than it really does."], "caution": "Some of these results are doubtful; see the notes after them.", "structure": {"cell": {"a": 5.583, "b": 5.589, "c": 9.088, "alpha": 91.83, "beta": 91.54, "gamma": 118.65}, "sites": [["Ag", "1a", 0, 0, 0], ["Ag", "1b", 0, 0, 0.5], ["Ca", "2i", 0.3255, 0.6776, 0.2493], ["Cu", "2i", 0.3369, 0.66, 0.7501], ["F", "2i", 0.0222, 0.3204, 0.8837], ["F", "2i", 0.0338, 0.6401, 0.6411], ["F", "2i", 0.323, 0.0246, 0.3829], ["F", "2i", 0.3231, 0.3547, 0.6354], ["F", "2i", 0.355, 0.9634, 0.8599], ["F", "2i", 0.3605, 0.3273, 0.1355]], "relaxed_in": "r²SCAN+U (U = 3 eV on Cu)", "starting_structure": "a calculated one from the Alexandria database"}, "values": {"sites": {"Ag1": {"Vzz_1e21_V_per_m2": 16.0, "asymmetry": 0.87}, "Ag2": {"Vzz_1e21_V_per_m2": -16.1, "asymmetry": 0.82}, "Ca": {"Vzz_1e21_V_per_m2": 3.16, "asymmetry": 0.13, "isotope": "43Ca", "quadrupole_coupling_size_MHz": 3.12, "highest_NQR_line_MHz": 0.667}, "Cu": {"Vzz_1e21_V_per_m2": -21.1, "asymmetry": 0.04, "Vzz_axis": "at 89° to its shortest bond (to F)", "isotope": "63Cu", "quadrupole_coupling_size_MHz": 112, "highest_NQR_line_MHz": 56.0}, "F1": {"Vzz_1e21_V_per_m2": 12.9, "asymmetry": 0.25}, "F2": {"Vzz_1e21_V_per_m2": 9.07, "asymmetry": 0.55}, "F3": {"Vzz_1e21_V_per_m2": 12.8, "asymmetry": 0.26}, "F4": {"Vzz_1e21_V_per_m2": 10.5, "asymmetry": 0.51}, "F5": {"Vzz_1e21_V_per_m2": 9.11, "asymmetry": 0.56}, "F6": {"Vzz_1e21_V_per_m2": 10.2, "asymmetry": 0.51}}}, "ground_state": {"method": "r²SCAN+U", "program": "dft", "energy_above_hull_meV_per_atom": 85, "magnetic_order": "antiferromagnetic"}, "notes_on_the_results": {"notes": ["By Löwdin's projections, Cu's d orbitals hold 9.14 electrons, and dxy + dx²−y² − (dxz + dyz)/2 − dz² is −0.74, with z along the axis of Vzz. These counts move charge from anions to cations, so they compare only between sites with like neighbours, and to about 0.03 electron. A positive imbalance makes Vzz more positive, but uneven p orbitals, which aren't counted, often outweigh it.", "Where the asymmetry is near 1, Vzz's sign and axis say little.", "The remaining notes are on the crystal's structure and ground state.", "The crystal's structure is within 0.1 Å of space group C2/c.", "The crystal's relaxation began in space group P-31c with 18 atoms in the primitive cell, and didn't keep that symmetry.", "The electrons with a U may settle in several states, and this is the lowest that a search found in this cell.", "The crystal has moments on Ag, which has no U, and in our tests on such compounds the gap in r²SCAN+U was typically a third of HSE06's."]}, "run_times": {"this_property": ["r²SCAN+U single point with electric field gradients (36 atoms, 96 k-points, spin-polarised): 4.0 min on 16 vCPUs (AMD EPYC).", "r²SCAN+U single point (36 atoms, 96 k-points, spin-polarised): 5.6 min on 16 vCPUs (AMD EPYC).", "Together these used 2.6 vCPU-hours."]}}